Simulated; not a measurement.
{"formula": "C13H9BCl3N", "space_group": "P-1", "property": "refractive index and optical absorption", "method": {"name": "r²SCAN+rVV10 by independent particles, moved to HSE06's gap, without excitons, local fields, phonons or spin–orbit coupling", "program": "dft", "known_error": "In our tests on three crystals of molecules or rare-gas atoms the refractive index was 6 to 9% too high, partly because their relaxed cells are denser than the measured ones."}, "notes": ["Local fields, which are strong in a molecule or a molecular ion, would lower the index most along its bonds, and can halve the birefringence.", "The onsets rest on HSE06's gap, which is too narrow in such crystals, and leave out excitons, which lower a real edge and so take back much of that error, or reverse it. In our two tests, that gap lay 0.3 and 0.4 eV above the measured edge of absorption.", "Coordinates of k are in the reciprocal axes of the conventional cell."], "caution": "The crystal's structure or ground state is in some doubt; see the notes after the results.", "values": {"refractive_index_at_long_wavelengths": 1.96, "electronic_permittivity": 3.82, "refractive_index_at_589_nm": 2.11, "refractive_index_at_589_nm_by_polarisation": {"at 49° from b": 1.65, "at 25° from a": 2.12, "at 44° from c": 2.49}, "birefringence_at_long_wavelengths": 0.63, "birefringence_at_589_nm": 0.836, "abbe_number": null, "onset_of_direct_absorption_at_1_per_μm_eV": 2.63, "onset_above_band_gap_eV": 0.09, "onset_of_direct_absorption_at_10_per_μm_eV": 2.71, "direct_absorption_at_589_nm_per_μm": 0, "efficiency_of_an_ideal_solar_cell_0.5_μm_thick_by_direct_absorption_percent": 10.0}, "structure": {"cell": {"a": 8.734, "b": 9.222, "c": 9.374, "alpha": 84.09, "beta": 63.9, "gamma": 62.96}, "sites": [["C", "2i", 0.0055, 0.1962, 0.003], ["C", "2i", 0.0063, 0.2488, 0.3883], ["C", "2i", 0.0344, 0.8097, 0.8364], ["C", "2i", 0.0674, 0.234, 0.2217], ["C", "2i", 0.1276, 0.2595, 0.9042], ["C", "2i", 0.1358, 0.792, 0.5113], ["C", "2i", 0.1537, 0.2838, 0.7447], ["C", "2i", 0.1774, 0.8541, 0.7298], ["C", "2i", 0.2249, 0.8487, 0.5701], ["C", "2i", 0.2257, 0.3035, 0.9666], ["C", "2i", 0.2624, 0.3583, 0.6534], ["C", "2i", 0.3284, 0.388, 0.8727], ["C", "2i", 0.3437, 0.4153, 0.7213], ["H", "2i", 0.0657, 0.2984, 0.4376], ["H", "2i", 0.0682, 0.8403, 0.0425], ["H", "2i", 0.0822, 0.2441, 0.6996], ["H", "2i", 0.1835, 0.7773, 0.3831], ["H", "2i", 0.2519, 0.887, 0.7774], ["H", "2i", 0.2829, 0.3774, 0.5317], ["H", "2i", 0.3345, 0.8817, 0.4881], ["H", "2i", 0.3893, 0.437, 0.921], ["H", "2i", 0.4189, 0.4848, 0.6536], ["B", "2i", 0.382, 0.2463, 0.1554], ["N", "2i", 0.2143, 0.2673, 0.1162], ["Cl", "2i", 0.3256, 0.4509, 0.2348], ["Cl", "2i", 0.3829, 0.842, 0.0277], ["Cl", "2i", 0.4195, 0.096, 0.2997]], "relaxed_in": "r²SCAN+rVV10", "starting_structure": "a measured one from the Crystallography Open Database"}, "ground_state": {"method": "r²SCAN+rVV10", "program": "dft", "energy_above_hull_meV_per_atom": 174, "magnetic_order": "none"}, "notes_on_the_results": {"notes": ["Every transition is moved up by 0.60 eV, which makes the least direct gap 2.53 eV, as in HSE06. That is also its band gap.", "The transition across r²SCAN+rVV10's least direct gap, at the zone-boundary point k = (0, 0, 0.5), is forbidden or nearly so: its Kane energy 2|p|²/m is under 0.01 eV. The first transition at that point whose mean Kane energy is 1 eV or more lies 0.83 eV higher.", "Some polarisation reaches 1 per μm at 2.60 eV, and at 3.29 eV all of them do, a spread of 0.69 eV. The first polarisation lies at 26° from b and the last at 34° from b, 17° apart.", "Up to 10 eV, the mean ε₂, smoothed by 0.1 eV, has 5 peaks, of which the lowest in energy and the most prominent are 2.0 at 2.8 eV, 4.3 at 3.6 eV, 3.9 at 4.7 eV and 2.6 at 5.7 eV.", "The mean index rises by 0.2721 from 656 to 486 nm, for an Abbe number of 4.1, which doesn't count, since the crystal absorbs at or near those wavelengths.", "Sunlight (AM1.5G) offers 5.8 mA/cm² above the band gap of 2.53 eV, of which a film 500 nm thick on a mirror, with no reflection at its front, absorbs 4.9. With only the radiative loss of a perfect absorber with that gap, a film's efficiency would be 10.0%.", "The remaining notes are on the crystal's structure and ground state.", "In our tests on crystals of molecules, so narrow a gap in r²SCAN+rVV10 was typically 25 to 40% narrower than HSE06's, which may itself be too narrow."]}, "run_times": {"this_property": ["HSE06 single point with band energies (54 atoms, 12 k-points, bands at 6 k-points): 27 s on 32 vCPUs (Intel Xeon).", "r²SCAN+rVV10 single point with independent-particle optics (54 atoms, 36 k-points, 229 bands, k·p interpolation between the k-points): 31 s on 16 vCPUs (AMD EPYC).", "r²SCAN+rVV10 single point with independent-particle optics (54 atoms, 36 k-points, 1 k-point for the optics, 72 empty bands): 40 s on 16 vCPUs (Intel Xeon).", "Together these used 33 vCPU-minutes."]}}